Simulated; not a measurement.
{"formula": "Ca2La6CoRu", "space_group": "Fm-3m", "property": "electric field gradients and quadrupole couplings", "method": {"name": "r²SCAN", "program": "dft", "known_error": "In our tests on 74 crystals, none a known magnet or with a U, 83 quadrupole couplings lay typically 10% from the measured ones, but small ones can be far off, and in four salts with nearly degenerate d orbitals Fe's Mössbauer splittings were mostly 1.6 to 3 times too large."}, "notes": ["The gradients are for atoms at rest. Vzz is the tensor's principal value of largest size. A coupling is the size of eQVzz/h, for the isotope's tabulated quadrupole moment Q (Stone, IAEA, INDC(NDS)-0833, 2021).", "The gradients are those of the magnetic state, whose order, uneven filling of the orbitals or slight distortion can give a site a gradient or an asymmetry that the structure's symmetry forbids. Where it makes a site's atoms differ, the largest is given. An NQR line leaves out the hyperfine field of that order, which would split it.", "The remaining notes are on the crystal's structure and ground state.", "r²SCAN puts the magnetic metals Cr, Fe and Co too low in energy beside many of their compounds, so one that has been made can seem unstable, most of all where that element is among its competing phases."], "caution": "The crystal's structure or ground state is in some doubt; see the notes after the results.", "values": {"sites": {"Ca": {"Vzz_1e21_V_per_m2": 0.0}, "La": {"Vzz_1e21_V_per_m2": 2.41, "asymmetry": 0.0, "Vzz_axis": "along ⟨100⟩ (along its bonds to Co and Ru)", "isotope": "139La", "quadrupole_coupling_size_MHz": 12.0, "highest_NQR_line_MHz": 2.57}, "Co": {"Vzz_1e21_V_per_m2": 0.0}, "Ru": {"Vzz_1e21_V_per_m2": 0.0}}}, "structure": {"cell": {"a": 11.217}, "sites": [["Ca", "8c", 0.25, 0.25, 0.25], ["La", "24e", 0.2476, 0, 0], ["Co", "4a", 0, 0, 0], ["Ru", "4b", 0.5, 0.5, 0.5]], "relaxed_in": "r²SCAN", "starting_structure": "a calculated one from the Alexandria database"}, "ground_state": {"method": "r²SCAN", "program": "dft", "energy_above_hull_meV_per_atom": 66, "magnetic_order": "ferromagnetic"}, "notes_on_the_results": {"notes": ["Among the atoms of La, Vzz lies along 3 different directions.", "The remaining notes are on the crystal's structure and ground state.", "DFT often gives a metal weak moments that the real one lacks, so this one's may not be real."]}, "run_times": {"this_property": ["r²SCAN single point with electric field gradients, 2 runs (10 atoms, spin-polarised): 28 s (8×8×8 k-mesh) and 53 s (11×11×11 k-mesh) on 16 vCPUs (AMD EPYC)."]}}